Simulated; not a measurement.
{"formula": "Na2PbI4", "space_group": "Cmmm", "property": "point defect", "of": {"defect": "Pb vacancy"}, "method": {"name": "HSE06 supercell at one k-point, with the atoms held where r²SCAN+rVV10 left them after a search in PBEsol, and corrected for its size", "program": "VASP 6.6.1, with our DFT code for the band gap and the permittivities, and pydefect 0.10.1 for the correction", "known_error": "This sort of defect wasn't checked systematically, but donors' levels deeper than 0.1 eV were 0.3 eV from measured ones on average, and anion vacancies' 0.5 eV; it binds localised holes less deeply than our study in r²SCAN, by up to 2 eV in the widest gaps."}, "notes": ["Charges from +2 to −2 were calculated, in a supercell of 56 atoms whose images lie 12.8 Å apart. There, at one mean-value k-point, away from Γ, VASP relaxed 25 defect structures with PBEsol, and then, with r²SCAN+rVV10, the best at each charge that the defect held. A relaxation stops, often at its first step in the second functional, once it is predicted to gain under 4 meV more in the first or 8 meV in the second, and that gain is counted. One that runs out of steps may have up to 50 meV left. The size correction (after Kumagai and Oba) uses a static permittivity of 6.7 to 13.7 by axis.", "In such a compound of Pb, HSE06's gap may be too wide as well as too narrow, and the levels' depths err with it.", "The remaining notes are on the crystal's structure and ground state.", "Without spin–orbit coupling, the gap in r²SCAN+rVV10 of a halide of Tl or Pb is typically about 10% too narrow.", "With spin–orbit coupling a gap in r²SCAN+rVV10 is usually too narrow, so it needn't be nearer the real one than the gap without."], "caution": "Some of these results are doubtful; see the notes after them.", "values": {"host_band_gap_eV": 3.57, "stable_charges": null, "transition_levels": [{"charges": "+2/+1", "above_valence_band_eV": 0.04, "below_conduction_band_eV": 3.52}, {"charges": "+1/0", "above_valence_band_eV": null, "below_conduction_band_eV": null}, {"charges": "0/-2", "above_valence_band_eV": null, "below_conduction_band_eV": null}]}, "structure": {"cell": {"a": 8.981, "b": 12.824, "c": 4.543}, "sites": [["Na", "4e", 0.25, 0.25, 0], ["Pb", "2c", 0.5, 0, 0.5], ["I", "4g", 0.2434, 0, 0], ["I", "4j", 0, 0.2481, 0.5]], "relaxed_in": "r²SCAN+rVV10", "starting_structure": "a calculated one from the Alexandria database"}, "ground_state": {"method": "r²SCAN+rVV10", "program": "our DFT code", "energy_above_hull_meV_per_atom": 2, "magnetic_order": "none"}, "notes_on_the_results": {"notes": ["VASP then ran HSE06 on five of the defect's structures and on the perfect cell, with the atoms held. Those are the states that were stable in r²SCAN or might become so, and the hybrid hasn't tested any other charge. The valence-band top is the perfect cell's highest level, moved by r²SCAN's step from its k-point to the true top, and the gap of 3.6 eV is HSE06's by our DFT code. These values leave out spin–orbit coupling, which narrows the ground state's gap by 0.64 eV.", "The study in r²SCAN has these doubts. The closed shell at a charge of 0 came out unstable beside a stable open one, from whose structure it wasn't started. So a lower form or spin of it may have been missed, and its energy and levels aren't settled. With the Fermi level at the conduction-band bottom, Na on Pb's site and a distant vacancy of Na together cost 0.8 eV less, so there this vacancy may turn into such a pair. Whether the perfect crystal traps a hole as deeply isn't known. The hybrid ran only on its structures, so a level beside a charge of 0 isn't settled here either.", "As the Fermi level rises through the gap, the defect's charge seems to go from +2 to +1, then 0, then −2. (+2/+1) lies 0.04 eV above the valence-band top and 3.52 eV below the conduction-band bottom. (+1/0) isn't settled, and came out 0.42 eV above the valence-band top and 3.15 eV below the conduction-band bottom. (0/−2) isn't settled, and came out 0.85 eV above the valence-band top and 2.72 eV below the conduction-band bottom. It takes more than one electron at once (negative U), and there the charge −1 lies 0.11 eV higher.", "Counting from the valence-band top, the study from r²SCAN+rVV10's energies, in the same gap, has (+1/−1) unsettled at 0.31 eV; (−1/−2) at 1.34 eV. That study's energy at a charge of −1 isn't plain r²SCAN's, whose self-interaction tends to spread a carrier. The trapped hole's energy is taken from its orbital, as calculated in the same structure without that carrier. Not all of that study's levels are settled.", "At a charge of −2, its 6 nearest I (at first 3.23 Å away) move about 0.1 Å outwards. At a charge of 0, one I atom nearby moves 2.6 Å, into the empty site, and then has 2 I at 2.95 Å. At a charge of +1, with one unpaired electron and 94% of the atoms' spin on three I, one I atom nearby moves 2.9 Å, into the empty site, and then has 4 I at 2.93 to 3.44 Å. At a charge of +2, one I atom nearby moves 3.0 Å, into the empty site, and then has 4 I at 2.93 to 3.00 Å.", "With self-interaction taken out, the study in r²SCAN traps a hole 1.34 eV from the valence-band top, at a charge of −1. Methods can differ by half an eV or more on such a carrier, even on one structure.", "At a charge of 0 or above, the vacancy's holes can bond the anions around it in many ways. So further starting structures brought those anions together, or moved one towards the empty site. The most promising new structures, if any, were also relaxed in r²SCAN+rVV10, and count where it finds them clearly lower. A still lower one isn't ruled out. That near the valence-band top, and at so high a charge, (+2/+1) may not lie in the gap at all, given the error of the correction for the cell's size.", "At a charge of +1 and +2 it has in effect become I on Pb's site beside a vacancy of I. No barrier to that change was calculated, so a plain vacancy may persist, with other levels. Only the nearest neighbours are listed, so longer bonds may be left out."]}, "run_times": {"this_property": ["Our DFT code, r²SCAN single point, 2 runs (7 atoms): 7 s (32 k-points) and 9 s (144 k-points) on 4 vCPUs (Intel Xeon).", "Our DFT code, r²SCAN single point with band energies, 3 runs (7 atoms): from 6 s (105 k-points, bands at 4 k-points) to 9 s (32 k-points, bands at 64 k-points) on 4 vCPUs, summing to 22 s.", "Our DFT code, HSE06 single point with band energies (7 atoms, 36 k-points, bands at 5 k-points): 66 s on 16 vCPUs (Intel Xeon).", "Our DFT code, r²SCAN DFPT Γ-point phonons, permittivity and Born charges with their ground state (7 atoms, 32 k-points, 150-point k-mesh for the density and further k-points of its own for the field's response): 26 s on 16 vCPUs (Intel Xeon).", "pydefect, finite-size charge corrections, 32 runs: 1 to 4 s each on 4 vCPUs, summing to 79 s.", "Its runs, timed or not, include those on the perfect crystal, and the semilocal search for the defect's structures."]}}